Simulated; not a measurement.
{"formula": "BiMn2O2(AsO4)", "space_group": "Pnma", "property": "altermagnetism and spin splitting", "method": {"name": "r²SCAN+U (U = 1.7 eV on Mn)", "program": "dft", "known_error": "Its classing of a given order agreed with a second analysis for all 137 antiferromagnets in our tests, and r²SCAN overstated the largest splitting by 40% in the one metal that we set against photoemission (Yang et al., arXiv:2405.12575)."}, "notes": ["A mean splitting is over a k-mesh with points where symmetry allows no splitting, which in our tests made it typically 5% too low, and can hide most of a small one.", "The remaining notes are on the crystal's structure and ground state.", "In our tests on oxides, the gap in r²SCAN with a U missed measured ones by 0.5 eV on average, and was about as often too wide as too narrow.", "With spin–orbit coupling a gap in r²SCAN+U is usually too narrow, so it needn't be nearer the real one than the gap without.", "r²SCAN+U can choose the wrong magnetic order, or give one to a crystal that really has none."], "caution": "The crystal's structure or ground state is in some doubt; see the notes after the results.", "structure": {"cell": {"a": 12.355, "b": 5.5, "c": 8.226}, "sites": [["Bi", "4c", 0.0911, 0.25, 0.0165], ["Mn", "4c", 0.3984, 0.25, 0.1929], ["Mn", "4c", 0.4084, 0.25, 0.7926], ["As", "4c", 0.1975, 0.25, 0.4659], ["O", "4c", 0.2373, 0.25, 0.2694], ["O", "4c", 0.306, 0.25, 0.5881], ["O", "8d", 0.0074, 0.5041, 0.8349], ["O", "8d", 0.1212, 0.503, 0.4923]], "relaxed_in": "r²SCAN+U (U = 1.7 eV on Mn)", "starting_structure": "a calculated one from the Materials Cloud three-dimensional crystals database, as copied in the data set Massive Atomic Diversity"}, "values": {"is_altermagnet": true, "largest_spin_moment_within_a_sphere_μB": 4.17, "wave_type": "d", "mean_splitting_in_the_top_1_eV_of_filled_states_eV": 0.002, "mean_splitting_in_the_bottom_1_eV_of_empty_states_eV": 0.012, "largest_splitting_in_those_filled_states_eV": 0.02, "is_clearly_below_other_sorts_of_order": true, "best_other_order_less_best_altermagnet_meV_per_magnetic_atom": 1.0}, "ground_state": {"method": "r²SCAN+U", "program": "dft", "energy_above_hull_meV_per_atom": 4, "magnetic_order": "antiferromagnetic"}, "notes_on_the_results": {"notes": ["In the calculated order, spins are opposed in all of the Mn1–Mn2 pairs at 3.30 Å and in all at 3.64 Å. An element's sites are numbered as they come in the structure. The real crystal's pattern can be another.", "It is an altermagnet, of d-wave type. No translation or inversion takes one spin's atoms to the other's, but a twofold screw rotation does. So the two spins' bands are split, with a sign that changes across two surfaces through Γ. Of the orders that were searched, the best that isn't an altermagnet lies 1.4 meV per Mn higher. That compares the best order of each sort on the structure and k-points of the search's rougher runs, and so leaves out what each gains by relaxing. An order that alternates from cell to cell is no altermagnet. For each of the 7 distinct ways to double the cell, the one that is most like this order was also run, with no atom moved from this order's own relaxed structure. The lowest of those, which alternates across the (100) planes, lies 1 meV per Mn higher. The energy that is given for the best other order counts the lowest of the doubled cells too.", "The splittings leave out spin–orbit coupling, and are between each band and the same band of the other spin at its k-point. The largest splitting found in the top 1 eV of the filled states is 0.020 eV, between −0.57 and −0.55 eV from the valence top, at a point near k = (0.33, 0.33, 0.33). Bands are paired in order of energy, which understates a splitting where they cross. Here k is in the reciprocal axes of the conventional cell.", "The remaining notes are on the crystal's structure and ground state.", "The ground state's band edges weren't searched for again with spin–orbit coupling, so its gap with that may be too wide."]}, "run_times": {"this_property": ["r²SCAN+U single point, 8 runs (spin-polarised): from 44 s (40 atoms, 48 k-points) to 1.9 min (80 atoms, 24 k-points) on 16 vCPUs (AMD EPYC), summing to 9.8 min."]}}